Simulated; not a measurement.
{"formula": "NaFeO2", "space_group": "Pna2_1", "property": "altermagnetism and spin splitting", "method": {"name": "r²SCAN+U (U = 2.5 eV on Fe)", "program": "dft", "known_error": "Its classing of a given order agreed with a second analysis for all 137 antiferromagnets in our tests, and r²SCAN overstated the largest splitting by 40% in the one metal that we set against photoemission (Yang et al., arXiv:2405.12575)."}, "notes": ["The remaining notes are on the crystal's structure and ground state.", "In our tests on oxides, the gap in r²SCAN with a U missed measured ones by 0.5 eV on average, and was about as often too wide as too narrow.", "r²SCAN+U can choose the wrong magnetic order, or give one to a crystal that really has none."], "structure": {"cell": {"a": 5.693, "b": 7.106, "c": 5.373}, "sites": [["Na", "4a", 0.0765, 0.1223, 0], ["Fe", "4a", 0.0691, 0.6268, 0.0135], ["O", "4a", 0.0452, 0.5897, 0.3575], ["O", "4a", 0.1129, 0.1611, 0.4316]], "relaxed_in": "r²SCAN+U (U = 2.5 eV on Fe)", "starting_structure": "a measured one from the Crystallography Open Database"}, "values": {"is_altermagnet": true, "largest_spin_moment_within_a_sphere_μB": 3.7, "wave_type": "d", "mean_splitting_in_the_top_1_eV_of_filled_states_eV": 0.023, "mean_splitting_in_the_bottom_1_eV_of_empty_states_eV": 0.008, "largest_splitting_in_those_filled_states_eV": 0.212, "is_clearly_below_other_sorts_of_order": true, "best_other_order_less_best_altermagnet_meV_per_magnetic_atom": 64}, "measured": ["Measured: ordered moment 4.2 μB (β, for Fe, 290 K)."], "ground_state": {"method": "r²SCAN+U", "program": "dft", "energy_above_hull_meV_per_atom": 0, "magnetic_order": "antiferromagnetic"}, "notes_on_the_results": {"notes": ["In the calculated order, spins are opposed in all of the Fe–Fe pairs at 3.34 Å. The real crystal's pattern can be another.", "It is an altermagnet, of d-wave type. No translation or inversion takes one spin's atoms to the other's, but a twofold screw rotation does. So the two spins' bands are split, with a sign that changes across two surfaces through Γ. Of the orders that were searched, the best that isn't an altermagnet lies 64 meV per Fe higher. That compares the best order of each sort on the structure and k-points of the search's rougher runs, and so leaves out what each gains by relaxing. An order that alternates from cell to cell is no altermagnet. For each of the 7 distinct ways to double the cell, the one that is most like this order was also run, with no atom moved from this order's own relaxed structure. The lowest of those, which alternates across the (110) planes, lies 70 meV per Fe higher. The energy that is given for the best other order counts the lowest of the doubled cells too.", "The splittings leave out spin–orbit coupling, and are between each band and the same band of the other spin at its k-point. A mean splitting is over a mesh of 1,009 k-points that is skewed to keep off the planes where symmetry allows no splitting. The largest splitting found in the top 1 eV of the filled states is 0.21 eV, between −0.56 and −0.35 eV from the valence top, at a point near k = (0.5, 0.32, 0.37). Bands are paired in order of energy, which understates a splitting where they cross. Here k is in the reciprocal axes of the conventional cell."]}, "run_times": {"this_property": ["r²SCAN+U single point with band energies, 2 runs (16 atoms, 200 k-points, bands at 252 k-points, spin-polarised): 40 to 46 s each on 16 vCPUs (AMD EPYC).", "r²SCAN+U single point, 8 runs (spin-polarised): from 10 s (16 atoms, 128 k-points) to 42 s (32 atoms, 64 k-points) on 16 vCPUs (AMD EPYC), summing to 3.6 min.", "Together these used 81 vCPU-minutes."]}}